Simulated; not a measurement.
{"subject": "Diffusion of one Na adatom on Ru(0001), with a full layer of H in fcc hollows", "series": ["Adatoms on Ru(0001), with a full layer of H in fcc hollows, in which the adatom changes"], "substrate": "The cell has Ru₆₄H₁₆ and one adatom, in 10.79 × 10.79 Å at 120°, and is 22.9 Å high. The slab was cut from the bulk crystal, with 4 atomic layers. The lowest 2 are held at the bulk's places. Its lattice constants are r²SCAN+rVV10's. The clean slab was relaxed in each semilocal method, also from one random shake, which found nothing lower by over 0.02 eV.", "method": {"r²SCAN+rVV10": "Plane-wave PAW in the DFT code, with a cutoff of 510 eV (the middle of a smooth one), 3 × 3 k-points centred on Γ, Gaussian smearing of 0.15 eV extrapolated to zero, and a dipole correction. Sites and saddles were run without spin, unless a test of each found a lower magnetic state. Each site and saddle is converged to 0.03 eV/Å on DFT's own forces, and each saddle's DFT curvature along its path is negative or nearly zero, unless a doubt says otherwise. Forces had an SCF tolerance of 1e-6 eV an atom, which is looser than the default. Each energy had the default, and the program's search for lower electronic states.", "rev-vdW-DF2": "Converged in the same way in the same cell, with a cutoff of 510 eV. Its points began at r²SCAN+rVV10's, and it had no search of its own for other sites or paths.", "RPBE": "Converged in the same way in the same cell, with a cutoff of 510 eV. Its points began at r²SCAN+rVV10's, and it had no search of its own for other sites or paths.", "search": "The learned potential PET-MAD-S v1.6.0 and then PET-OMat-S v1.0.0, corrected to this case's 10 r²SCAN+rVV10 points, proposed the structures. From 6 unlike places it found 1 site and traced 1 path between sites. Exchange with the surface's atoms isn't covered. Every energy here is DFT's, but which sites a saddle joins, and the stability of each point in other directions, rest on that corrected potential. Two uncorrected potentials also relaxed starts on and between the surface's caps. DFT tried 1 proposal of theirs, which gave no site under the lowest until then.", "left_out": "The energies have no zero-point or thermal part, and no spin–orbit coupling. The cell is neutral, and the surface has no defects but those named."}, "known_errors": ["Against 87 measured barriers on flat faces, mostly of metals, r²SCAN+rVV10's median error is 26% (0.08 eV), more often too high than too low, which misses our mark of 20%. Between cases that share an adatom or a substrate and differ by over 0.1 eV, it has the right order in 169 of 186 pairs, with a mean error of 47% of the mean difference. The measurements have errors too, and those of different laboratories sometimes differ severalfold. Only 9 of them aren't on metals (Ge(001), Si(001), TiO2(110), graphene), and there the median error is 31% (0.09 eV), or 26% in PBEsol.", "Against 26 measured adsorption energies of metal atoms, nearly all on metals, r²SCAN+rVV10's median error is 26% (0.53 eV; always guessing the measured median gives 15%), and it binds too strongly in 21. That misses our mark of 10%.", "A harder search from other starts, begun on another potential, was made for 19 random cases of this sort (4 slower ones, on the less symmetric faces above all, had not ended, and may do worse). It changed 1 of 18 barriers by over 0.03 eV (+0.12 eV), and 3 more had a value in only one of the searches. Rearranged structures are only met by chance, and it met one over 0.1 eV below the usual search's lowest in 4 of those cases. In one its lowest site was 0.1 eV (3%) lower.", "Thicker or wider slabs of this sort weren't tried with an adatom."], "meanings": "An adsorption energy is from the clean slab and the free atom, and is negative where the atom binds. A barrier for hopping is the highest saddle on the lowest route that was found from the adatom's lowest site to a copy of it, less that site's energy. A structure counts as rearranged, and not as a site, if an atom of the slab has left its place, or if the adatom lies over 2 Å below where it would touch the slab from above (by covalent radii). Hydrogen isn't counted in that height, and at a site the hydrogens may have turned, and one may have left its atom, by up to 4.2 Å.", "energies_eV": {"barrier for hopping, in the easiest direction": {"r²SCAN+rVV10": 0.111, "rev-vdW-DF2": 0.102, "RPBE": 0.099}, "adsorption energy": {"r²SCAN+rVV10": -2.25, "rev-vdW-DF2": -2.033, "RPBE": -1.747}}, "agreement_between_methods": ["The barrier for hopping spans 0.012 eV among these 3 methods, or 12% of their mean size.", "The adsorption energy spans 0.503 eV among these 3 methods, or 25% of their mean size.", "They agree on the sign of each energy that more than one of them gives."], "rates_per_second": {"about": "At 25, 100, 250 and 400 °C, for crossing one copy of that saddle from the site that its barrier counts from, by transition-state theory with no tunnelling or recrossing. Every method takes r²SCAN+rVV10's prefactors, which treat the adatom alone, on a held slab, as a quantum harmonic oscillator. The prefactors haven't been checked against measurements, and an error of 0.1 eV in a barrier changes a rate 49-fold at 25 °C and 5.6-fold at 400 °C.", "hopping, in the easiest direction": {"prefactor": "3.7e12, 3.7e12, 3.7e12, 3.7e12 (from vibrations of 2.5, 2.5 and 5.9 THz at the site, and 1.6 and 6.3 THz across the saddle)", "note": "The barrier is under 3 kT from 250 °C in r²SCAN+rVV10, rev-vdW-DF2 and RPBE. The motion is then no longer by separate hops, and the rate is only a scale.", "r²SCAN+rVV10": "4.9e10, 1.2e11, 3.1e11, 5.4e11", "rev-vdW-DF2": "7.0e10, 1.6e11, 3.8e11, 6.4e11", "RPBE": "7.9e10, 1.7e11, 4.1e11, 6.7e11", "fastest_over_slowest": "1.6, 1.5, 1.3, 1.2"}}, "routes_in_r²SCAN+rVV10": {"barrier for hopping, in the easiest direction": "Routes of this height span the whole plane. On the corrected potential one of them has 1 move, of 2.7 Å, and advances by (-1.4, 2.3) Å."}, "sites_and_saddles_in_r²SCAN+rVV10": {"lowest site": {"nearest_neighbours_A": "3 H at 2.28, 3 Ru at 3.11", "height_over_the_clean_slab's_outermost_atom_A": 1.65, "most_displaced_atom_of_the_slab": "H, by 0.03 Å", "adatom's_Bader_charge_e": 0.88, "adatom's_Hirshfeld_moment_muB": 0.0, "change_in_the_work_function_eV": -1.77, "atoms_around_the_adatom_A": "Na 0.00 0.00 0.00; H 1.36 0.78 -1.66; H 0.00 -1.57 -1.66; H -1.36 0.78 -1.66; Ru 1.36 -0.79 -2.68; Ru 0.00 1.57 -2.68; Ru -1.37 -0.79 -2.68; H 2.68 -1.55 -1.63; H 0.00 3.09 -1.63; H -2.68 -1.55 -1.63; Ru 2.71 1.56 -2.69; Ru 0.00 -3.13 -2.69; Ru -2.71 1.56 -2.69"}, "saddle of the hop": {"energy_over_the_lowest_site_eV": 0.111, "nearest_neighbours_A": "1 H at 2.23, 1 H at 2.40, 1 H at 2.41, 1 Ru at 2.81", "height_over_the_clean_slab's_outermost_atom_A": 1.74, "most_displaced_atom_of_the_slab": "H, by 0.03 Å", "adatom's_Bader_charge_e": 0.89, "adatom's_Hirshfeld_moment_muB": 0.0, "change_in_the_work_function_eV": -1.91, "adatom's_rough_share_of_the_motion_along_the_path": 0.98, "atoms_around_the_adatom_A": "Na 0.00 0.00 0.00; H -1.17 -0.69 -1.78; H 0.19 1.63 -1.75; H 1.52 -0.68 -1.74; Ru 0.19 0.09 -2.80; H -2.51 1.65 -1.73; H 0.19 -3.02 -1.73; Ru -2.52 0.10 -2.77; H 2.89 1.65 -1.74; Ru -1.16 -2.26 -2.78; Ru -1.17 2.43 -2.77; Ru 1.54 -2.25 -2.77; Ru 1.55 2.43 -2.78; Ru 2.89 0.09 -2.78"}}, "clean_surface": {"work_function_eV": {"r²SCAN+rVV10": 5.06, "rev-vdW-DF2": 5.17, "RPBE": 4.83}, "top_layer's_d_band_centre_from_the_Fermi_level_eV": {"r²SCAN+rVV10": {"Ru": -1.83}}}, "free_atom": {"moment_muB": {"r²SCAN+rVV10": 1.0, "rev-vdW-DF2": 1.0, "RPBE": 1.0}}, "run_times": ["r²SCAN+rVV10 relaxation of a clean slab (80 atoms): 441 s on 16 vCPUs (AMD EPYC).", "search for sites and paths on the learned potential PET-MAD-S v1.6.0 (81 atoms): 118 s on 8 vCPUs (AMD EPYC).", "r²SCAN+rVV10 single points that steer the search in the DFT code, 3 runs (81 atoms): 12 to 17 s each on one H100.", "search for sites and paths on the learned potential PET-OMat-S v1.0.0, corrected to the DFT points so far, 2 runs (81 atoms): 104 to 149 s each on 8 vCPUs (Intel Xeon).", "r²SCAN+rVV10 points that settle a minimum, and its search for lower states, in the DFT code, 2 runs (81 atoms): 47 to 57 s each on one H100.", "r²SCAN+rVV10 points that settle a saddle, and its search for lower states, in the DFT code (81 atoms): 50 s on one H100.", "search for sites between the caps, on the learned potential PET-MAD-S v1.6.0 (81 atoms): 31 s on 16 vCPUs (Intel Xeon).", "search for sites between the caps, on the learned potential PET-OMat-S v1.0.0 (81 atoms): 25 s on 16 vCPUs (Intel Xeon).", "r²SCAN+rVV10 single point of a clean slab, with the search for lower states, in the DFT code (80 atoms): 426 s on 16 vCPUs (AMD EPYC).", "r²SCAN+rVV10 states of a free atom in the DFT code (1 atoms): 128 s on 8 vCPUs (Intel Xeon).", "r²SCAN+rVV10 single points for the adatom's vibrations in the DFT code, 2 runs (81 atoms): 26 to 44 s each on one H100.", "rev-vdW-DF2 relaxation of a clean slab, 2 runs (80 atoms): 35 to 281 s each on 16 vCPUs (AMD EPYC).", "rev-vdW-DF2 single point of a clean slab, with the search for lower states, in the DFT code (80 atoms): 289 s on 16 vCPUs (AMD EPYC).", "rev-vdW-DF2 states of a free atom in the DFT code (1 atoms): 24 s on 8 vCPUs (AMD EPYC).", "rev-vdW-DF2 points that settle a minimum, and its search for lower states, in the DFT code (81 atoms): 51 s on one H100.", "rev-vdW-DF2 points that settle a saddle, and its search for lower states, in the DFT code (81 atoms): 33 s on one H100.", "RPBE relaxation of a clean slab, 2 runs (80 atoms): 30 to 266 s each on 16 vCPUs (AMD EPYC).", "RPBE single point of a clean slab, with the search for lower states, in the DFT code (80 atoms): 233 s on 16 vCPUs (AMD EPYC).", "RPBE states of a free atom in the DFT code (1 atoms): 34 s on 8 vCPUs (Intel Xeon).", "RPBE points that settle a minimum, and its search for lower states, in the DFT code (81 atoms): 28 s on one H100.", "RPBE points that settle a saddle, and its search for lower states, in the DFT code (81 atoms): 32 s on one H100."]}